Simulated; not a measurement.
{"formula": "Cs4Ge3Br10", "space_group": "I4/mmm", "property": "band gap", "method": {"name": "HSE06, without phonons or spin–orbit coupling, but for the values that name the coupling", "program": "dft", "known_error": "In our tests on 31 oxides and halides of Zn, Cd, Ga, In, Ge, Sn or Sb, HSE06's gap was nearly always narrower than the measured one, by 0.55 eV on average."}, "notes": ["Coordinates of k are in the reciprocal axes of the conventional cell."], "structure": {"cell": {"a": 5.488, "c": 39.646}, "sites": [["Cs", "4e", 0, 0, 0.2999], ["Cs", "4e", 0, 0, 0.4322], ["Ge", "2a", 0, 0, 0], ["Ge", "4e", 0, 0, 0.1405], ["Br", "4c", 0, 0.5, 0], ["Br", "4e", 0, 0, 0.0694], ["Br", "4e", 0, 0, 0.2096], ["Br", "8g", 0, 0.5, 0.138]], "relaxed_in": "r²SCAN+rVV10", "starting_structure": "a calculated one from the Alexandria database"}, "values": {"band_gap_eV": 1.26, "gap_type": "direct", "valence_top_at": "zone-boundary point k = (0.5, 0.5, 0)", "conduction_bottom_at": "zone-boundary point k = (0.5, 0.5, 0)", "least_direct_gap_eV": 1.26, "band_gap_with_spin_orbit_eV": 1.18}, "ground_state": {"method": "r²SCAN+rVV10", "program": "dft", "energy_above_hull_meV_per_atom": 8, "band_gap_eV": 0.92, "magnetic_order": "none"}, "notes_on_the_results": {"notes": ["The gap with spin–orbit coupling is HSE06's, less the 0.08 eV that the coupling takes from the gap in r²SCAN on this structure."]}, "run_times": {"this_property": ["HSE06 single point with band energies (17 atoms, 25 k-points, bands at 2 k-points): 15 s on 16 vCPUs (AMD EPYC).", "r²SCAN single point, 2 runs (17 atoms): 14 s (25 k-points) and 25 s (81 k-points) on 4 vCPUs (Intel Xeon).", "r²SCAN single point with band energies (17 atoms, 25 k-points, bands at 30 k-points): 9 s on 16 vCPUs (AMD EPYC).", "r²SCAN single point with band energies, 3 runs (17 atoms, 25 k-points): from 14 s (bands at 5 k-points) to 21 s (bands at 7 k-points) on 4 vCPUs (Intel Xeon), summing to 56 s.", "r²SCAN+SOC single point with band energies (17 atoms, 25 k-points, with a search for the band edges over many further k-points): 22 s on 16 vCPUs (Intel Xeon).", "Together these used 19 vCPU-minutes.", "Of these, the runs added for a study of the band edges with spin–orbit coupling (methods run: r²SCAN, r²SCAN+SOC) used 15 vCPU-minutes.", "A calculation may also rest on runs that weren't added for it."]}}